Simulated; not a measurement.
{"formula": "KVBrCl4", "space_group": "C2/m", "property": "refractive index and optical absorption", "method": {"name": "r²SCAN+U+rVV10 by independent particles, moved to HSE06's gap, without excitons, local fields, phonons or spin–orbit coupling", "program": "dft", "known_error": "We have no test on magnets, and in our tests on 54 other crystals with direct gaps over 1.2 eV, it missed the refractive index measured below the gap by 3% on average."}, "notes": ["HSE06 can hold up moments and open a false gap in a compound that is really a metal, as many with one d electron or a mixed valence are.", "The onsets share the error of HSE06's gap. In our tests on 44 magnetic insulators of 3d metals, HSE06 missed the measured gap, mostly an edge of absorption, by 0.7 eV on average, and was usually too wide.", "Coordinates of k are in the reciprocal axes of the conventional cell.", "The remaining notes are on the crystal's structure and ground state.", "In our tests on five chlorides and bromides, the gap in r²SCAN with a U was up to 1.5 eV too narrow.", "r²SCAN+U+rVV10 can choose the wrong magnetic order, or give one to a crystal that really has none.", "A U can give moments to a compound with one d electron that really has none, as it does the metal SrVO₃, and VO₂, whose ions really pair."], "caution": "Some of these results are doubtful; see the notes after them.", "structure": {"cell": {"a": 12.837, "b": 7.088, "c": 9.495, "beta": 115.11}, "sites": [["K", "4i", 0.1363, 0, 0.3103], ["V", "4i", 0.2242, 0, 0.8073], ["Br", "4i", 0.3491, 0, 0.6602], ["Cl", "4i", 0.1133, 0, 0.9474], ["Cl", "4i", 0.3775, 0, 0.0186], ["Cl", "8j", 0.1345, 0.252, 0.6762]], "relaxed_in": "r²SCAN+U+rVV10 (U = 1 eV on V)", "starting_structure": "a calculated one from the Alexandria database"}, "values": {"refractive_index_at_long_wavelengths": 1.91, "electronic_permittivity": 3.66, "refractive_index_at_589_nm": 2.03, "refractive_index_at_589_nm_by_polarisation": {"along b": 1.91, "at 23° from a": 2.07, "at 48° from c": 2.11}, "birefringence_at_long_wavelengths": 0.151, "birefringence_at_589_nm": 0.196, "abbe_number": null, "onset_of_direct_absorption_at_1_per_μm_eV": 2.51, "onset_above_band_gap_eV": 0.17, "onset_of_direct_absorption_at_10_per_μm_eV": 3.14, "direct_absorption_at_589_nm_per_μm": 0, "efficiency_of_an_ideal_solar_cell_0.5_μm_thick_by_direct_absorption_percent": 12.6}, "ground_state": {"method": "r²SCAN+U+rVV10", "program": "dft", "energy_above_hull_meV_per_atom": 85, "magnetic_order": "ferromagnetic", "kind_of_order_is_decided_in_this_method": false}, "notes_on_the_results": {"notes": ["Every transition is moved up by 1.29 eV, which makes the least direct gap 2.35 eV, as in HSE06. That is also its band gap, to within 0.02 eV.", "The transition across r²SCAN+U+rVV10's least direct gap, at a point near k = (0.78, 0, −0.33), is weak: its Kane energy 2|p|²/m is 0.02 eV, as a mean over polarisations. The first transition at that point whose mean Kane energy is 1 eV or more lies 2.85 eV higher.", "Some polarisation reaches 1 per μm at 2.35 eV, and at 2.59 eV all of them do, a spread of 0.24 eV. The first polarisation lies along b and the last at 12° from a, 90° apart. In between, the strongest absorption falls back to 2.0 per μm, at 2.55 eV.", "Up to 9 eV, the mean ε₂, smoothed by 0.1 eV, has peaks of 1.8 at 4.2 eV, 4.2 at 5.6 eV and 2.4 at 7.3 eV.", "The mean index rises by 0.1565 from 656 to 486 nm, for an Abbe number of 6.6, which doesn't count, since the crystal absorbs at or near those wavelengths.", "Sunlight (AM1.5G) offers 8.3 mA/cm² above the band gap of 2.34 eV, of which a film 500 nm thick on a mirror, with no reflection at its front, absorbs 6.7. With only the radiative loss of a perfect absorber with that gap, a film's efficiency would be 12.6%. That is as uncertain as the absorption near the edge.", "The shift exceeds the gap that it corrects, so the strength of the absorption near the edge is uncertain. Where that absorption is strong, the index is uncertain too, even at long wavelengths. In a magnet one shift for all transitions is crude, and those within an ion's own shell, which colour many such crystals, are missing.", "The remaining notes are on the crystal's structure and ground state.", "The crystal's relaxation moved far from the starting structure.", "The magnetic order is undecided, since the lowest states are too close to rank with confidence.", "The gap depends on the order: in r²SCAN+U+rVV10 and on the same k-points, another state, with opposed spins and no net moment, has a gap that is 0.08 eV wider."]}, "run_times": {"this_property": ["HSE06 single point with band energies (14 atoms, 18 k-points, bands at 6 k-points, spin-polarised): 38 s on 16 vCPUs (Intel Xeon).", "r²SCAN+U+rVV10 single point with independent-particle optics (14 atoms, 120 k-points, 60-point k-mesh for the optics, 138 bands, k·p interpolation between the k-points, spin-polarised): 68 s on 16 vCPUs (Intel Xeon).", "r²SCAN+U+rVV10 single point with independent-particle optics (14 atoms, 120 k-points, 1 k-point for the optics, 32 empty bands, spin-polarised): 77 s on 16 vCPUs (Intel Xeon).", "Together these used 49 vCPU-minutes."]}}